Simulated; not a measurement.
{"formula": "Mg2In2S5", "space_group": "P-3m1", "property": "refractive index and optical absorption", "method": {"name": "r²SCAN+rVV10 by independent particles, moved to HSE06's gap, without excitons, local fields, phonons or spin–orbit coupling", "program": "dft", "known_error": "In our tests on 54 crystals with direct gaps over 1.2 eV, it missed the refractive index measured below the gap by 3% on average, while Abbe numbers were about a quarter too high, and absorption near the edge was often only half the measured."}, "notes": ["Local fields would lower the index and the absorption most for light polarised perpendicular to its layers. In our tests on four layered semiconductors, that index less the one within the layers was 0.2 to 0.6 too high, so a large birefringence may be half the real one, and a small one many times too small or of the wrong sign.", "The onsets share the error of HSE06's gap. In our tests on 150 semiconductors to which it gave 1 to 4 eV, HSE06 missed the measured gap by 0.3 eV on average, and was up to about 1 eV too narrow in ionic ones.", "The remaining notes are on the crystal's structure and ground state.", "The gap in r²SCAN+rVV10 is typically 20 to 30% too narrow, by our tests."], "values": {"refractive_index_at_long_wavelengths": 2.33, "electronic_permittivity": 5.41, "refractive_index_at_589_nm": 2.47, "refractive_index_at_589_nm_by_polarisation": {"across c": 2.4, "along c": 2.62}, "birefringence_at_long_wavelengths": 0.168, "birefringence_at_589_nm": 0.219, "abbe_number": null, "onset_of_direct_absorption_at_1_per_μm_eV": 2.49, "onset_above_band_gap_eV": 0.33, "onset_of_direct_absorption_at_10_per_μm_eV": 3.71, "direct_absorption_at_589_nm_per_μm": 0, "efficiency_of_an_ideal_solar_cell_0.5_μm_thick_by_direct_absorption_percent": 13.4}, "structure": {"cell": {"a": 3.844, "c": 15.646}, "sites": [["Mg", "2d", "1/3", "2/3", 0.0952], ["In", "2d", "1/3", "2/3", 0.6711], ["S", "1a", 0, 0, 0], ["S", "2d", "1/3", "2/3", 0.4025], ["S", "2d", "1/3", "2/3", 0.8229]], "relaxed_in": "r²SCAN+rVV10", "starting_structure": "a calculated one, made by putting other elements into a structure from the Materials Project or the Crystallography Open Database and relaxing it with the learned potential PET-OMat"}, "ground_state": {"method": "r²SCAN+rVV10", "program": "dft", "energy_above_hull_meV_per_atom": 41, "magnetic_order": "none"}, "notes_on_the_results": {"notes": ["Every transition is moved up by 0.52 eV, which makes the least direct gap 2.16 eV, as in HSE06. That is also its band gap.", "The transition across r²SCAN+rVV10's least direct gap, at Γ, is allowed: its Kane energy 2|p|²/m is 1.08 eV, as a mean over polarisations (1.6 across c and 0.00 along c). That is summed over the 2 transitions within about 0.03 eV of the lowest.", "Direct absorption that is under 1 per μm, but can still matter in a thick piece, begins at the least direct gap of 2.16 eV.", "Some polarisation reaches 1 per μm at 2.32 eV, and at 2.49 eV all of them do, a spread of 0.17 eV. By axis, it is first reached at 2.32 eV across c and 2.49 eV along c.", "Up to 9 eV, the mean ε₂, smoothed, has peaks of 3.2 at 4.1 eV, 9.1 at 5.9 eV and 10 at 7.4 eV.", "The mean index rises by 0.1333 from 656 to 486 nm, for an Abbe number of 11.1, which doesn't count, since the crystal absorbs at or near those wavelengths.", "Sunlight (AM1.5G) offers 11.3 mA/cm² above the band gap of 2.16 eV, of which a film 500 nm thick on a mirror, with no reflection at its front, absorbs 7.9. With only the radiative loss of a perfect absorber with that gap, a film's efficiency would be 13.4%."]}, "run_times": {"this_property": ["HSE06 single point (9 atoms, 72 k-points): 18 s on 16 vCPUs (AMD EPYC).", "r²SCAN+rVV10 single point with independent-particle optics, 2 runs (9 atoms, 144 k-points): 18 s (1 k-point for the optics, 16 empty bands) and 2.8 min (38 empty bands) on 4 vCPUs (AMD EPYC).", "Together these used 17 vCPU-minutes."]}}